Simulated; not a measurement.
{"formula": "BaSrNI", "space_group": "R-3m", "property": "refractive index and optical absorption", "method": {"name": "r²SCAN+rVV10 by independent particles, moved to HSE06's gap, without excitons, local fields, phonons or spin–orbit coupling", "program": "dft", "known_error": "In our tests on 54 crystals with direct gaps over 1.2 eV, it missed the refractive index measured below the gap by 3% on average, while Abbe numbers were about a quarter too high, and absorption near the edge was often only half the measured."}, "notes": ["If p, d or f levels of I form a band edge, spin–orbit coupling mixes them, which can brighten a weak or forbidden transition, though not one that parity forbids.", "The onsets share the error of HSE06's gap. In our tests on 150 semiconductors to which it gave 1 to 4 eV, HSE06 missed the measured gap by 0.3 eV on average, and was up to about 1 eV too narrow in ionic ones.", "Coordinates of k are in the reciprocal axes of the conventional cell.", "The remaining notes are on the crystal's structure and ground state.", "The gap in r²SCAN+rVV10 is typically 20 to 30% too narrow, by our tests."], "structure": {"cell": {"a": 4.078, "c": 48.019}, "sites": [["Ba", "6c", 0, 0, 0.1097], ["Sr", "6c", 0, 0, 0.3856], ["N", "6c", 0, 0, 0.2543], ["I", "3a", 0, 0, 0], ["I", "3b", 0, 0, 0.5]], "relaxed_in": "r²SCAN+rVV10", "starting_structure": "a calculated one, made by putting other elements into a structure from the Materials Project or the Crystallography Open Database and relaxing it with the learned potential PET-OMat"}, "values": {"refractive_index_at_long_wavelengths": 2.27, "electronic_permittivity": 5.15, "refractive_index_at_589_nm": 2.44, "refractive_index_at_589_nm_by_polarisation": {"across c": 2.43, "along c": 2.46}, "birefringence_at_long_wavelengths": 0.032, "birefringence_at_589_nm": 0.036, "abbe_number": null, "onset_of_direct_absorption_at_1_per_μm_eV": 2.55, "onset_above_band_gap_eV": 0.19, "onset_of_direct_absorption_at_10_per_μm_eV": 3.21, "direct_absorption_at_589_nm_per_μm": 0, "efficiency_of_an_ideal_solar_cell_0.5_μm_thick_by_direct_absorption_percent": 11.1}, "ground_state": {"method": "r²SCAN+rVV10", "program": "dft", "energy_above_hull_meV_per_atom": 7, "magnetic_order": "none"}, "notes_on_the_results": {"notes": ["Every transition is moved up by 0.65 eV, which makes the least direct gap 2.36 eV, as in HSE06. That is also its band gap.", "The transition across r²SCAN+rVV10's least direct gap, at the zone-boundary point k = (0, 0.5, 1), is weak: its Kane energy 2|p|²/m is 0.07 eV, as a mean over polarisations (0.06 across c and 0.10 along c). No transition at that point up to 3.0 eV higher has a mean Kane energy of 1 eV.", "The polarisations' onsets lie close together: their spread, from where one reaches 1 per μm to where all do, is 0.02 eV.", "Up to 9 eV, the mean ε₂, smoothed by 0.1 eV, has peaks of 5.0 at 3.7 eV, 5.2 at 4.7 eV and 6.9 at 7.9 eV.", "The mean index rises by 0.1980 from 656 to 486 nm, for an Abbe number of 7.3, which doesn't count, since the crystal absorbs at or near those wavelengths.", "Sunlight (AM1.5G) offers 8.1 mA/cm² above the band gap of 2.36 eV, of which a film 500 nm thick on a mirror, with no reflection at its front, absorbs 5.9. With only the radiative loss of a perfect absorber with that gap, a film's efficiency would be 11.1%."]}, "run_times": {"this_property": ["HSE06 single point with band energies (8 atoms, 49 k-points, bands at 2 k-points): 9 s on 16 vCPUs (AMD EPYC).", "r²SCAN+rVV10 single point with independent-particle optics (8 atoms, 100 k-points, 104 bands, k·p interpolation between the k-points): 60 s on 4 vCPUs (Intel Xeon).", "r²SCAN+rVV10 single point with independent-particle optics (8 atoms, 100 k-points, 1 k-point for the optics, 36 empty bands): 39 s on 4 vCPUs (Intel Xeon).", "Together these used 9.0 vCPU-minutes."]}}